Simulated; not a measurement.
{"material": "amorphous SiO₂/largely crystalline HfO₂ with an oxide layer of 75% U and 25% Te", "family": "dipole layers between amorphous silica and largely crystalline hafnia", "design": {"dopant": "Te", "codopant": "U", "share": 75}, "added_cations_1e14_per_cm2": {"Te": 1.81, "U": 5.44}, "method": "Learned potentials made this structure. NEP89 quenched the two films, and PET-MAD relaxed them, and then, with every mass set to 25 u, melted the middle of the stack at 5000 K, held it at 3200 K for 4.5 ps, cooled it to 1400 K in 9 ps and then to 100 K, and relaxed it. r²SCAN at 500 eV (PAW, Γ point, dipole correction) then relaxed it for up to 12 steps, towards 0.12 eV/Å. Atoms tagged 0 stayed where the potentials put them, and those tagged 2 moved as one body. The undoped stacks' and crystalline oxides' values were calculated beforehand in the DFT code, with the same PAW files. A threshold shift is the vacuum step of a blank, which is the same stack with a layer of HfO₂, less this stack's.", "check_against_measurements": "This method missed its check: for six elements, differences between mean shifts were 0.32 V off, where 0.25 was allowed and predicting no change gives 0.44. That supports a large change's direction, and not its size. The other quantities are unchecked. No measured shift was compared for Te. No measured shift was compared for U.", "limits": "There is no silicon channel, gate metal or fixed charge, and the layer was put at the interface by hand. The potentials have no explicit long-range electrostatics. PET-MAD's energies favour large dipoles more than r²SCAN's do, so it probably exaggerates differences between layers. The slab's free faces can set its gap. The melt's height is fixed by an assumed volume for each oxide, which the added thickness mostly repeats.", "note": "This is one small glass. Its step scatters from glass to glass by 0.6 to 1.2 V, depending on the layer, so only the mean of many is a prediction. A state's shares are as the DFT code divides it among the atoms, and another division would give other shares.", "zero_of_the_shifts": "The blank only adds HfO₂ to HfO₂, which should shift nothing, yet its vacuum step lies 0.26 ± 0.05 V from that of the stack with no layer, for an unknown cause. So the zero of these shifts is unsure by about that much, and those from the blank were mostly more negative than the measured ones.", "threshold_shift_of_all_cells_V": {"mean": -0.305, "standard_error": 0.071, "cells": 121, "mean_from_the_stack_with_no_layer": -0.029}, "r2SCAN": {"vacuum_step_hafnia_less_silica_eV": -1.918, "slab_gap_eV": 0.612, "highest_filled_state_shares": {"Si": 0.02, "O": 0.91, "Hf": 0.0, "U": 0.07, "Te": 0.0}, "lowest_empty_state_shares": {"Si": 0.0, "O": 0.09, "Hf": 0.0, "U": 0.91, "Te": 0.0}, "threshold_shift_V": 0.001, "largest_force_left_eV_per_angstrom": 0.107, "dopants": {"Te": {"effective_coordination_number": 3.93, "oxygen_bond_angstrom": 1.966, "share_of_its_oxygens_on_Si": 0.62, "share_of_its_oxygens_on_Hf": 0.38}, "U": {"effective_coordination_number": 4.57, "oxygen_bond_angstrom": 2.034, "share_of_its_oxygens_on_Si": 0.47, "share_of_its_oxygens_on_Hf": 0.44}}, "Si_O_Si_bridges": 36, "oxygens_on_one_Si": 24, "O_O_bonds": 0}, "structure_from_the_learned_potentials": {"cell_angstrom": [10.5, 10.5, 30.0], "elements": "Si Si O O Si O Si O O O O O Si O O O Si O O O O Si O O Si O O O O O Si O O O O O O Si O O Si O O O Si O O O O O O Si O Si O O O Si O Si Si O Si Si Si Si Si O Si O Si O O O O Hf O Hf O O Hf O O Hf Hf Hf O Hf Hf O Hf O O O O O O O O Hf Hf O O O Hf Hf O Hf O O O O O Hf O O Hf Hf O O O Hf O O O O O Hf O O O Hf Hf O O O O Hf Hf Hf O O O O O U O O O O O O O U O O O Te O O O O U O O O U U O Te U O O O", "tags": "111011001010100101001111001110011000111011100111001000000111101000000110222122221111121121111222212122212212221121122211112111211122212211212121111111111111111111111111111111", "positions_angstrom": [[9.116, 8.579, 11.246], [6.479, 7.423, 11.968], [9.445, 7.576, 9.992], [8.092, 8.083, 7.65], [0.13, 2.432, 8.887], [8.556, 2.164, 15.904], [3.524, 4.917, 7.675], [3.116, 3.634, 6.731], [3.764, 0.174, 15.119], [4.098, 6.416, 5.183], [4.59, 3.909, 11.852], [0.769, 2.7, 5.754], [2.529, 4.902, 14.895], [2.774, 8.664, 6.153], [2.64, 6.227, 7.316], [7.685, 1.75, 9.59], [5.498, 5.743, 5.815], [9.313, 1.613, 11.651], [1.29, 6.825, 5.227], [4.812, 10.078, 5.747], [5.098, 9.262, 9.951], [4.491, 4.89, 10.502], [10.113, 8.956, 12.449], [5.153, 1.559, 9.211], [6.309, 0.128, 5.941], [5.06, 5.32, 7.322], [8.038, 0.592, 13.799], [2.89, 8.82, 13.366], [3.486, 4.52, 9.258], [6.863, 2.955, 7.385], [2.055, 2.389, 6.71], [7.18, 3.869, 20.959], [8.944, 5.752, 13.985], [10.346, 6.828, 7.568], [1.585, 2.335, 8.268], [8.13, 5.674, 8.663], [3.664, 5.512, 18.733], [8.858, 0.879, 10.26], [5.793, 3.462, 18.638], [6.619, 6.899, 5.759], [8.851, 4.656, 12.818], [8.191, 4.97, 11.36], [5.071, 3.073, 14.964], [3.594, 10.123, 8.182], [2.75, 7.057, 5.922], [6.002, 4.585, 9.891], [4.171, 6.382, 11.024], [10.121, 0.928, 9.252], [6.418, 1.572, 5.182], [9.166, 7.465, 5.328], [10.407, 4.273, 12.516], [3.431, 10.082, 6.576], [10.021, 4.987, 5.817], [7.791, 7.989, 6.042], [2.642, 0.963, 6.212], [6.151, 4.342, 5.208], [6.517, 0.387, 7.526], [3.355, 9.091, 14.896], [3.355, 0.24, 10.805], [4.342, 0.156, 9.526], [5.981, 7.425, 15.727], [9.66, 3.036, 7.737], [7.313, 5.485, 10.067], [9.029, 7.041, 8.489], [10.364, 6.546, 5.958], [6.956, 3.012, 5.751], [6.589, 1.735, 8.412], [8.534, 3.008, 5.355], [9.867, 3.431, 6.162], [8.43, 9.873, 10.538], [8.664, 2.012, 14.258], [7.341, 9.453, 5.489], [5.998, 7.465, 24.812], [8.39, 9.214, 22.804], [3.19, 0.464, 24.759], [8.47, 2.42, 20.623], [5.669, 2.215, 23.001], [9.807, 0.461, 23.29], [5.998, 0.465, 24.812], [3.141, 9.216, 22.802], [0.314, 6.668, 19.733], [4.64, 8.116, 15.198], [6.75, 1.283, 20.28], [1.371, 2.393, 20.868], [0.866, 9.412, 17.275], [7.142, 9.214, 24.389], [4.425, 7.523, 21.131], [10.276, 2.123, 17.25], [4.556, 7.465, 23.285], [1.432, 1.014, 16.684], [2.726, 9.442, 20.622], [3.072, 5.22, 16.389], [3.127, 2.502, 19.82], [5.669, 5.714, 23.0], [3.14, 2.216, 22.803], [0.748, 0.461, 24.815], [3.14, 5.718, 22.803], [4.326, 0.347, 21.007], [8.438, 3.966, 24.764], [7.678, 5.755, 20.718], [1.894, 5.712, 24.39], [5.998, 3.966, 24.814], [0.419, 9.213, 23.002], [5.801, 5.747, 15.759], [7.143, 5.714, 24.39], [1.893, 2.212, 24.39], [8.618, 2.277, 18.584], [7.143, 2.214, 24.39], [0.748, 3.963, 24.818], [3.189, 3.964, 24.758], [10.249, 2.186, 13.953], [6.246, 6.06, 12.894], [8.39, 2.216, 22.806], [1.927, 4.374, 18.124], [6.192, 6.105, 19.18], [3.19, 7.465, 24.761], [9.806, 7.462, 23.29], [4.557, 3.966, 23.286], [1.516, 0.473, 21.03], [7.512, 9.986, 16.077], [9.611, 0.162, 17.557], [3.053, 1.856, 15.823], [0.418, 5.712, 23.003], [1.611, 4.897, 20.14], [3.553, 3.062, 17.345], [9.965, 7.945, 16.055], [0.418, 2.213, 23.005], [8.849, 9.147, 20.471], [4.441, 4.133, 21.211], [9.621, 7.44, 21.257], [0.75, 7.462, 24.815], [1.895, 9.211, 24.389], [9.806, 3.962, 23.291], [10.233, 8.536, 19.037], [8.439, 7.465, 24.765], [8.439, 0.463, 24.762], [7.468, 9.438, 18.974], [3.387, 5.841, 20.727], [4.558, 0.466, 23.287], [4.913, 4.764, 17.418], [5.668, 9.215, 22.999], [9.34, 0.515, 21.078], [8.39, 5.717, 22.805], [2.032, 8.254, 10.516], [1.155, 5.796, 14.753], [5.465, 4.434, 13.703], [7.176, 7.819, 20.714], [0.24, 3.292, 10.234], [9.165, 5.511, 19.577], [1.939, 7.489, 20.675], [0.861, 6.131, 17.839], [6.743, 6.967, 10.445], [7.944, 8.036, 12.305], [5.026, 2.146, 19.997], [10.08, 3.474, 21.207], [8.529, 5.532, 16.86], [7.269, 7.853, 14.796], [0.469, 2.514, 12.084], [0.517, 3.883, 16.62], [7.927, 3.387, 13.509], [10.293, 10.154, 14.905], [5.632, 0.915, 17.896], [3.593, 8.57, 11.352], [2.27, 9.52, 18.709], [3.658, 5.441, 13.877], [2.36, 3.295, 14.631], [10.037, 5.844, 15.942], [7.508, 0.655, 17.558], [6.23, 7.843, 17.263], [5.924, 8.041, 19.196], [8.868, 9.156, 14.394], [0.807, 2.664, 18.914], [2.183, 8.757, 15.971], [5.376, 8.498, 12.402]]}, "structure_after_r2SCAN": {"cell_angstrom": [10.5, 10.5, 30.0], "elements": "Si Si O O Si O Si O O O O O Si O O O Si O O O O Si O O Si O O O O O Si O O O O O O Si O O Si O O O Si O O O O O O Si O Si O O O Si O Si Si O Si Si Si Si Si O Si O Si O O O O Hf O Hf O O Hf O O Hf Hf Hf O Hf Hf O Hf O O O O O O O O Hf Hf O O O Hf Hf O Hf O O O O O Hf O O Hf Hf O O O Hf O O O O O Hf O O O Hf Hf O O O O Hf Hf Hf O O O O O U O O O O O O O U O O O Te O O O O U O O O U U O Te U O O O", "tags": "111011001010100101001111001110011000111011100111001000000111101000000110222122221111121121111222212122212212221121122211112111211122212211212121111111111111111111111111111111", "positions_angstrom": [[8.985, 8.558, 11.211], [6.281, 7.428, 11.852], [9.41, 7.545, 10.013], [8.092, 8.083, 7.65], [0.126, 2.409, 8.875], [8.153, 2.183, 15.73], [3.524, 4.917, 7.675], [3.116, 3.634, 6.731], [3.434, 0.25, 15.019], [4.098, 6.416, 5.183], [4.491, 3.968, 11.824], [0.769, 2.7, 5.754], [2.247, 4.944, 14.657], [2.774, 8.664, 6.153], [2.64, 6.227, 7.316], [7.674, 1.76, 9.59], [5.498, 5.743, 5.815], [9.266, 1.516, 11.626], [1.29, 6.825, 5.227], [4.812, 10.078, 5.747], [5.062, 9.374, 10.041], [4.415, 4.933, 10.439], [9.894, 8.96, 12.488], [5.138, 1.6, 9.198], [6.309, 0.128, 5.941], [5.06, 5.32, 7.322], [7.754, 0.568, 13.624], [2.682, 8.899, 13.272], [3.404, 4.51, 9.243], [6.863, 2.955, 7.385], [2.055, 2.389, 6.71], [6.758, 3.864, 20.725], [8.654, 5.71, 13.857], [10.346, 6.828, 7.568], [1.585, 2.335, 8.268], [8.13, 5.674, 8.663], [3.313, 5.452, 18.495], [8.83, 0.84, 10.203], [5.458, 3.402, 18.338], [6.619, 6.899, 5.759], [8.657, 4.598, 12.7], [8.093, 4.962, 11.248], [4.819, 3.335, 15.104], [3.594, 10.123, 8.182], [2.75, 7.057, 5.922], [5.91, 4.591, 9.841], [4.113, 6.433, 10.912], [10.103, 0.9, 9.214], [6.418, 1.572, 5.182], [9.166, 7.465, 5.328], [10.218, 4.195, 12.515], [3.431, 10.082, 6.576], [10.021, 4.987, 5.817], [7.791, 7.989, 6.042], [2.642, 0.963, 6.212], [6.151, 4.342, 5.208], [6.517, 0.387, 7.526], [3.03, 9.161, 14.821], [3.204, 0.294, 10.718], [4.297, 0.224, 9.518], [5.687, 7.506, 15.618], [9.66, 3.036, 7.737], [7.219, 5.497, 9.982], [9.029, 7.041, 8.489], [10.364, 6.546, 5.958], [6.956, 3.012, 5.751], [6.589, 1.735, 8.412], [8.534, 3.008, 5.355], [9.867, 3.431, 6.162], [8.367, 9.841, 10.446], [8.392, 1.98, 14.109], [7.341, 9.453, 5.489], [5.64, 7.527, 24.552], [8.032, 9.276, 22.545], [2.832, 0.526, 24.5], [8.129, 2.491, 20.384], [5.311, 2.277, 22.741], [9.449, 0.523, 23.03], [5.639, 0.527, 24.553], [2.782, 9.277, 22.543], [-0.082, 6.679, 19.511], [4.297, 8.222, 15.291], [6.426, 1.335, 19.938], [1.018, 2.4, 20.659], [0.426, 9.487, 17.065], [6.783, 9.276, 24.13], [4.052, 7.605, 20.862], [9.867, 2.182, 17.052], [4.198, 7.526, 23.026], [1.019, 1.049, 16.516], [2.385, 9.452, 20.36], [2.733, 5.232, 16.17], [2.768, 2.548, 19.612], [5.311, 5.776, 22.74], [2.782, 2.278, 22.543], [0.39, 0.523, 24.556], [2.782, 5.78, 22.544], [4.004, 0.418, 20.753], [8.08, 4.027, 24.504], [7.223, 5.758, 20.494], [1.535, 5.774, 24.131], [5.639, 4.028, 24.554], [0.06, 9.275, 22.743], [5.481, 5.832, 15.577], [6.784, 5.776, 24.131], [1.535, 2.274, 24.13], [8.231, 2.418, 18.344], [6.784, 2.275, 24.131], [0.39, 4.024, 24.558], [2.83, 4.026, 24.499], [9.998, 2.13, 13.938], [6.113, 6.016, 12.764], [8.031, 2.277, 22.546], [1.573, 4.374, 17.931], [5.745, 6.121, 19.009], [2.832, 7.527, 24.502], [9.447, 7.524, 23.031], [4.198, 4.027, 23.026], [1.187, 0.489, 20.81], [7.115, 10.121, 15.941], [9.185, 0.26, 17.503], [2.595, 1.882, 15.664], [0.06, 5.774, 22.744], [1.243, 4.96, 19.919], [3.126, 3.054, 17.167], [9.543, 7.951, 15.829], [0.059, 2.275, 22.746], [8.515, 9.219, 20.204], [4.076, 4.186, 20.948], [9.307, 7.546, 21.008], [0.391, 7.524, 24.555], [1.536, 9.273, 24.13], [9.447, 4.024, 23.032], [9.843, 8.529, 18.746], [8.081, 7.527, 24.505], [8.081, 0.525, 24.503], [7.077, 9.536, 18.785], [3.027, 5.901, 20.458], [4.199, 0.528, 23.028], [4.545, 4.706, 17.139], [5.31, 9.277, 22.74], [9.006, 0.593, 20.809], [8.031, 5.778, 22.546], [1.864, 8.297, 10.453], [0.891, 5.843, 14.494], [5.271, 4.497, 13.657], [6.844, 7.855, 20.44], [0.21, 3.226, 10.258], [8.745, 5.547, 19.407], [1.576, 7.533, 20.382], [0.483, 6.129, 17.605], [6.645, 6.98, 10.347], [7.748, 8.056, 12.222], [4.669, 2.204, 19.799], [9.729, 3.535, 20.958], [8.277, 5.403, 16.618], [6.907, 7.907, 14.63], [0.354, 2.466, 12.097], [0.231, 3.879, 16.361], [7.7, 3.338, 13.333], [9.879, 10.223, 15.014], [5.143, 0.859, 17.752], [3.425, 8.624, 11.273], [1.855, 9.606, 18.486], [3.455, 5.47, 13.705], [2.102, 3.337, 14.361], [9.776, 5.824, 15.722], [7.058, 0.769, 17.442], [6.164, 7.796, 17.128], [5.586, 8.078, 18.96], [8.548, 9.177, 14.283], [0.434, 2.705, 18.705], [1.778, 8.826, 15.793], [5.179, 8.427, 12.416]]}, "run_times": ["melt and quench of 2 cells with the learned potential PET-MAD, 64 runs (174 atoms): 2,227 to 6,177 s each on 4 vCPUs (AMD EPYC, Intel Xeon).", "r²SCAN relaxation, 127 runs (174 atoms): 573 to 6,241 s each on 16 vCPUs (AMD EPYC, Intel Xeon).", "HSE06 single point, 4 runs (174 atoms): 844 to 1,177 s each on 16 vCPUs (AMD EPYC)."]}